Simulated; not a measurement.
{"step": "Ti(NH)F4* + H* → Ti(NH)F3* + HF*", "face": "TiN(100)", "about": "Part of a network of reactions for the thermal atomic layer deposition of TiN on itself. The slab was cut from the crystal at rev-vdW-DF2's lattice (a = 4.230 Å), and is 6.4 Å thick, with its lowest 50% of atoms held and N and Ti outermost. In rev-vdW-DF2 it had the lowest surface energy of 6 endings with the film's own formula, of 6 low-index faces that aren't polar, each in its smallest cell. In rev-vdW-DF2's tests of this slab with Cl, CO and an adatom, a finer k-mesh than the energies' moved an energy of adsorption by up to 0.03 eV (1.4%), a wider cell (where the site was the same) by 0.010 eV (0.5%), and more held layers by 0.12 eV (6.2%), where the percentages are of those energies' mean size. Its low work function can bring the program's warning of density in the vacuum, but 7.5 Å more vacuum moved the energies of NH₃, NH₂ and Br by under 0.001 eV (0.1% of their binding). Vibrations are taken on a rigid slab, so by the reduced mass the stretch of a bond to one of its N, other than H's, can be a quarter or more too low.", "method": "Plane-wave PAW DFT in our DFT code. rev-vdW-DF2 made the structures and vibrations, from starts that learned potentials proposed, and r²SCAN+rVV10, optB88-vdW and RPBE are single points on those structures. optB88-vdW is close kin to rev-vdW-DF2, so their agreement shows little, and RPBE has no dispersion, so it binds large fragments too weakly. A star marks what is adsorbed. Each fragment is alone in its cell on a clean face, where a film that grows is crowded and rough. Energies are electronic, with no zero-point energy unless they say so. The slab is Ti48N48, with its lowest 48 atoms held, in a cell of 1.07 nm² by 22.5 Å, with a dipole correction. Its k-mesh is 2×2 shifted for structures and 3×3 for energies, which are extrapolated from a Gaussian smearing of 0.2 eV. Each energy had a search for lower electronic states. rev-vdW-DF2's also tested for a magnet, and the other methods have spin only where it found one. Wavenumbers are with the slab held still, so by the reduced mass the stretch of a bond to one of its atoms is too low, by up to about half where that atom is much the lighter. Reactants and products are each at their lowest found, and apart, from runs that aren't among those timed here. Atoms count as bonded within 1.22 times the sum of their covalent radii plus 0.1 Å, and hollows of different stacking aren't told apart.", "search": "The learned potential PET-MAD began 18 scans and 40 guesses with the bonds half made, and refined the lowest, which it also tried at 24 other places. Another learned potential climbed from 32 copies of the lowest tops. DFT tried 2 of the lowest paths, and a lower one may exist. Moves between sites and conformers are taken to be faster than the step. One calculator jumped between all these structures, which is the likely cause of any warning on its trajectory's energy.", "known_errors": ["Against 15 barriers of small molecules on Ru, Rh, Ir and NiAl, derived from measurements (three are those of functionals that match molecular beams, one of them RPBE), the mean absolute error was 0.41 eV (46% of the mean size) in rev-vdW-DF2, 0.50 (55%) in r²SCAN+rVV10, 0.35 (39%) in optB88-vdW and 0.16 (18%) in RPBE. On average rev-vdW-DF2 put the 7 from the gas 0.56 eV (77%) too low, the 5 splittings on the surface 0.29 eV (31%) too low and the 3 recombinations 0.28 eV (22%) too high. In rev-vdW-DF2, 29 differences between them of over 0.2 eV (0.87 on average) were 58% off, and 86% had the right sign. So rev-vdW-DF2 missed our pass mark (0.2 eV and 25%, with differences under 50% off and 85% right in sign). RPBE met it. Trends between faces are barely tested. No measured case had a halogen, a precursor or a large ligand, or was on Mo or a silicide.", "In all 26 whole reactions that were checked against tabulated enthalpies (of metal halides, carbonyls and RuO₄), all four methods put the way from the gaseous precursor to the film too far uphill, by a mean 1.6 to 1.9 eV a molecule (47% to 57% of the mean size). Their spread doesn't show this error, and how it's shared among the steps is unknown.", "A random 162 steps were searched again on PET-MAD alone, about three times as hard and from another seed. In rev-vdW-DF2 its top was over 0.1 eV lower (about 14% of a typical barrier) in 24, and that much higher in 11. Only 10 of the lower ones were converged saddles that lead to the products, and those were at most 0.5 eV lower.", "As a test of the program alone, VASP made r²SCAN+rVV10 single points on the same structures for 1099 steps of smaller fragments without spin. Its barriers differed from our DFT code's by a mean 0.004 eV (0.6% of their mean size), and by at most 0.03."], "outcome": "The top is a saddle that was converged on DFT's forces, with a negative curvature along its mode. DFT relaxations from its two sides gave the structures before and after it. Those could stop at 0.05 eV/Å, so either may be a shelf and no true minimum.", "top_above_the_reactants_eV": {"rev-vdW-DF2": 1.32, "r²SCAN+rVV10": 1.7, "optB88-vdW": 1.49, "RPBE": 1.21, "range": "0.49 eV, 34% of their mean size (0.38 eV without RPBE)"}, "rates": {"about": "By transition-state theory, at kT/h over the highest in free energy of the top and the two sides, with no tunnelling, diffusion or count of equivalent paths. Where two fragments meet, a constant is per site, and is to be multiplied by both coverages. The adsorbate's atoms vibrate harmonically on a rigid slab, with imaginary modes and those under 50 cm⁻¹ raised to that, which understates the entropy of what is loosely bound.", "°C": [200, 300, 400], "forward": {"rev-vdW-DF2_zero_point_change_to_the_top_eV": 0.1, "rev-vdW-DF2_prefactor_over_the_top_at_300_°C_per_s": "1.4e+13", "log10_rate_constant_per_s": {"rev-vdW-DF2": [-2.0, 0.7, 2.5], "r²SCAN+rVV10": [-6.0, -2.6, -0.3], "optB88-vdW": [-3.7, -0.8, 1.3], "RPBE": [-0.7, 1.7, 3.4], "range": [5.3, 4.3, 3.7], "range_without_RPBE": [4.0, 3.3, 2.8]}}}, "in_rev-vdW-DF2": {"apart": {"Ti(NH)F4*": "Ti to 1 N and 4 Ti; F to 1 Ti (×3); N to 1 Ti", "H*": "H to 1 Ti", "Ti(NH)F3*": "Ti to 1 N and 4 Ti; F to 1 Ti (×3); N to 1 Ti"}, "along_the_path": {"before": {"eV_against_the_top_on_the_structures_mesh": -1.13, "parting_Ti1–F4_Å": 2.16, "forming_F4–H8_Å": 2.13, "bonded": "Ti to 1 N and 4 Ti; F to 1 Ti (×3); N to 1 Ti; H to 1 N"}, "top": {"eV_against_the_top_on_the_structures_mesh": 0.0, "parting_Ti1–F4_Å": 3.46, "forming_F4–H8_Å": 0.98, "bonded": "Ti to 1 N and 3 Ti; F to 1 Ti (×2); N to 1 Ti"}, "after": {"eV_against_the_top_on_the_structures_mesh": -0.14, "parting_Ti1–F4_Å": 4.37, "forming_F4–H8_Å": 1.0, "bonded": "Ti to 1 N and 4 Ti; F to 1 Ti (×3); N to 1 Ti"}}, "at_the_top": {"bonds_to_the_slab_Å": {"Ti1–N(s)": [2.15], "Ti1–Ti(s)": [2.9, 3.15, 3.15], "F3–Ti(s)": [2.06], "F5–Ti(s)": [2.06], "N6–Ti(s)": [2.04]}, "own_bonds_Å": {"Ti1–F2": 1.79, "Ti1–F3": 1.98, "Ti1–F5": 1.98, "Ti1–N6": 1.8, "N6–H7": 1.02, "F4–H8": 0.98}, "bader_charge_e": -0.94, "bader_charges_e": {"Ti1": 2.1, "F2": -0.63, "F3": -0.73, "F4": -0.76, "F5": -0.73, "N6": -1.24, "H7": 0.38, "H8": 0.66}, "work_function_eV": {"clean": 3.17, "with_it": 4.71}, "d_band_centre_of_the_bonded_atoms_when_clean_eV": 0.79, "largest_move_of_a_slab_atom_Å": 0.19, "wavenumbers_cm-1": "77i 73 103 106 140 153 163 177 196 222 254 338 353 391 406 456 466 621 673 698 759 858 2952 3423", "structure_Å": "Ti1 0.00 0.00 2.22; F2 -0.53 -0.11 3.93; F3 -0.72 1.84 2.00; F4 -3.38 0.73 2.35; F5 0.01 -1.96 2.00; N6 1.76 0.35 2.06; H7 2.50 0.49 2.76; H8 -3.01 1.26 1.62; Ti(s) 0.15 -2.20 -0.03; Ti(s) -0.68 2.09 -0.04; Ti(s) 1.86 0.36 0.03; N(s) -0.29 -0.06 0.10"}}, "notes": ["HF* has no energy, as it relaxed to F* + H*."], "run_times": ["a search for a fragment's poses with the learned potential PET-MAD (103 atoms): 546 s on 16 vCPUs (AMD EPYC).", "a search for a step's saddles with the learned potential PET-MAD (104 atoms): 1,256 s on 16 vCPUs (AMD EPYC).", "rev-vdW-DF2 search for a saddle and its ends in our DFT code, with the learned potential PET-MAD choosing the steps, 2 runs (104 atoms): 640 to 807 s each on 16 vCPUs (AMD EPYC).", "rev-vdW-DF2 relaxation of a slab in our DFT code (96 atoms): 72 s on 16 vCPUs (Intel Xeon).", "rev-vdW-DF2 single point on a slab in our DFT code, with a search for lower electronic states, 3 runs (96 to 104 atoms): 50 to 317 s each on 16 vCPUs (AMD EPYC, Intel Xeon).", "r²SCAN+rVV10 single point on a slab in our DFT code, with a search for lower electronic states, 2 runs (96 to 104 atoms): 131 to 307 s each on 16 vCPUs (AMD EPYC, Intel Xeon).", "optB88-vdW single point on a slab in our DFT code, with a search for lower electronic states, 2 runs (96 to 104 atoms): 60 to 105 s each on 16 vCPUs (AMD EPYC, Intel Xeon).", "RPBE single point on a slab in our DFT code, with a search for lower electronic states, 2 runs (96 to 104 atoms): 47 to 124 s each on 16 vCPUs (Intel Xeon).", "searches for saddles and their ends with a learned potential, and not DFT (104 atoms): 14 s on one shared H100.", "rev-vdW-DF2 force constants of an adsorbate by finite differences in our DFT code, 2 runs (104 atoms): 352 to 1,007 s each on 16 vCPUs (AMD EPYC, Intel Xeon)."]}